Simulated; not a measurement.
{"formula": "Fe4Pd5Pt4", "space_group": "I4/m", "property": "plasma frequency and Fermi velocity", "method": {"name": "r²SCAN", "program": "The DFT code and BoltzTraP2 26.3.1", "known_error": "In our tests on 28 metals, its plasma frequencies missed the measured ones by 13% in the median and were mostly too high, most of all in the magnets Fe and FeSn, at 1.7 and 2.6 times the measured."}, "notes": ["BoltzTraP2 interpolated the bands from 4088 irreducible k-points. The sums over the Fermi surface are at 300 K, without spin–orbit coupling. The plasma frequency is Drude's, unscreened. All electrons are taken to have one mean free path λ, which isn't calculated. Correlations that make electrons heavier are left out.", "These are the figures of the magnetic order that is given, and can change much with that order.", "The remaining notes are on the crystal's structure and ground state.", "r²SCAN puts the magnetic metals Cr, Fe and Co too low in energy beside many of their compounds, so one that has been made can seem unstable, most of all where that element is among its competing phases.", "r²SCAN can give a metal moments that are too large, or that the real one lacks, and can choose the wrong order."], "structure": {"cell": {"a": 9.707, "c": 3.974}, "sites": [["Fe", "8h", 0.1391, 0.2341, 0], ["Pd", "2a", 0, 0, 0], ["Pd", "8h", 0.3108, 0.4418, 0], ["Pt", "8h", 0.0912, 0.6209, 0]], "relaxed_in": "r²SCAN", "starting_structure": "a calculated one from the Alexandria database"}, "values": {"plasma_frequency_eV": 4.27, "rms_fermi_velocity_1e5_m_per_s": 4.2, "resistivity_times_mean_free_path_1e-16_ohm_m2": 16.1, "lowest_plasma_frequency_eV": 4.09, "highest_plasma_frequency_eV": 4.63, "resistivity_times_mean_free_path_along_best_axis_1e-16_ohm_m2": 11.5, "resistivity_times_mean_free_path_along_worst_axis_1e-16_ohm_m2": 20.0, "spin_polarisation_of_current_percent": 65}, "ground_state": {"method": "r²SCAN", "program": "dft", "energy_above_hull_meV_per_atom": 14, "magnetic_order": "ferromagnetic"}, "notes_on_the_results": {"notes": ["The plasma frequency is 4.09 eV in the ab plane and 4.63 along c, with a root mean square of 4.27.", "The resistivity times λ is 20.0 × 10⁻¹⁶ Ω m² in the ab plane and 11.5 along c, with a harmonic mean of 16.1.", "The mean plasma frequency is 3.89 eV for the majority spin and 1.78 eV for the minority spin, which add in squares. In these sums the two spins have 0.11 and 0.46 states per eV and atom, with root-mean-square velocities of 8.74 and 1.94 × 10⁵ m/s. With one relaxation time, the current's spin polarisation is 65%, in favour of the majority spin."]}, "run_times": {"this_property": ["r²SCAN single point with band energies, 31 runs (13 atoms, 648 k-points, spin-polarised): from 26 s (bands at 160 k-points) to 97 s (bands at 202 k-points) on 16 vCPUs, summing to 27 min.", "BoltzTraP2, band interpolation and Boltzmann transport, 4 runs (13 atoms): from 34 s (15 bands, 56 irreducible k-points) to 58 s (17 bands, 1,311 irreducible k-points) on 4 vCPUs (AMD EPYC), summing to 3.0 min.", "BoltzTraP2, band interpolation and Boltzmann transport (13 atoms, 17 bands, 4,088 irreducible k-points): 86 s on 32 vCPUs (AMD EPYC).", "Together these used 8.2 vCPU-hours."]}}